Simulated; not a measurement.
{"material": "Hf0.5Zr0.5O2 with Ga on 6.25% of the cation sites and compensating vacancies on 1.56% of the O sites, as a (111) film at -2% biaxial strain", "series": ["Hf0.5Zr0.5O2 with 2 X on cation sites and 1 anion vacancy, in a cell of 32 formula units, as a (111) film at -2% strain: the element X changes", "Hf0.5Zr0.5O2 with 2 Ga on cation sites and 1 anion vacancy, in a cell of 32 formula units, as a (111) film: the strain changes", "Fluorite oxides with 2 Ga on cation sites and 1 anion vacancy, in a cell of 32 formula units, as a (111) film at -2% strain: the host changes", "Hf0.5Zr0.5O2 with 2n Ga on cation sites and n anion vacancies, in a cell of 32 formula units, as a (111) film at -2% strain: the number n changes"], "method": "Plane-wave PAW DFT in our DFT code, with static nuclei, in a neutral periodic cell of 32 formula units, Hf15Zr15Ga2O63. Structures were searched with the learned potential PET-MAD, which also proposed the steps, and relaxed on r²SCAN+rVV10's forces at the k-point (¼, ¼, ¼). Values in r²SCAN, PBEsol and LDA are each relaxed again in that functional, on its own lattice, and HSE06's are single points on the r²SCAN+rVV10 structures. Energies, gaps and charges are taken on four k-points that include Γ, after a search for lower electronic states, which also tries spin in the main method, and in the others if the gap is narrow. A gap is between the last filled and the first empty level there, a defect's included. The smooth cutoff is centred at 570 eV, or 510 eV in HSE06. The film is a bulk cell with no surfaces, whose plane is held at this strain from the same composition's stress-free polar phase (positive is tensile). It can stretch and shear out of that plane. The polar phase's long axis is a, its polar and spacer layers alternate along b, and its polar axis is c. Space groups are those of the pure oxides. Each phase was tested for a plateau by relaxing its atoms further, towards 0.001 eV/Å, and then its cell if they moved, and any fall of over 0.5 meV per formula unit was kept. The cations are in one fixed quasi-random arrangement. Coordinations are Hoppe's effective ones, with their weighted bond lengths. PET-MAD tried each compensating vacancy or guest anion on each site in turn, separately in each stress-free phase. The search for the tetragonal phase leans against forms in which Hf and Zr lose their eighth bond, and of two searches for a sevenfold phase, one that keeps it whole is preferred to one that half collapses. Each rival phase is clamped to the same plane, in the lowest of the orientations that fit it best. The polar phase has the film's named orientation, and is listed again in its own lowest one, which is the fair match for its rivals. Lattices are in the first one's axes. The orientations that are tried follow the pure phase's shape and symmetry, so with dopants or vacancies an untried one can lie lower. The other methods keep the main one's orientations, which needn't be their lowest, as the functionals differ in how far they favour a denser one. A phase that wasn't found may last in an orientation that fits less well. Two cells' levels are lined up by the mean electrostatic potential at their O atoms. There is no vibrational, surface or interface energy.", "known_errors": ["The checks against measurements give mean differences, for r²SCAN+rVV10 unless another method is named. Our marks were set beforehand. A value's is in brackets, and changes between compositions or stresses have to be within 50% of their size, with 80% going the right way.", "The polar phase's lattice constants, against measured ones of HfO2 with Ce, Y or Zr and of ZrO2: 0.6% off on 16 values (mark 1%). This met our marks.", "The HSE06 gap, against a film of Hf0.5Zr0.5O2: 6% too high on 1 value (mark 10%). This met our marks.", "The tetragonal phase's energy over the monoclinic's at 0 K, against the heats of that change in hot HfO2 and ZrO2: 28% too high on 2 values (mark 30%); the change is 98% off. This missed our marks.", "Whether the dopants with which one lab found a high remanent polarisation (Y, La, Sr, Ba, Nd, Sm and Er) favour polar over monoclinic HfO2, at 6.25%, more than those with a low one (Al, Ga, In, Mg, Co and Ni): 42 of 42 pairs go the right way. This met our marks. The order within either group wasn't tested.", "Which way HfO2's phases move with more Y, Sr, Ba, Mg or Ce, against experiment: 5 of 6 go the right way. This met our marks. The wrong one is Mg's.", "Other dopants weren't checked, nor the effects of vacancies or strain.", "VASP's r²SCAN+rVV10 differs by 6% on 23 energies (of 36 meV per formula unit on average).", "In undoped crystals, on 33 energies (of 47 meV per formula unit on average), the differences from the RPA are 6% for r²SCAN+rVV10, 33% for r²SCAN, 13% for PBEsol, 35% for LDA and 50% for HSE06.", "A doped cell's stress-free phases are searched twice, the second time harder. So a lower form may remain.", "Another quasi-random arrangement of the dopants changed 84 energies between phases by 24% on average, and 28 meV per formula unit at most."], "doubts": ["Some of these results are doubtful; see the notes after them."], "energy_over_the_monoclinic_phase_meV_per_formula_unit": {"antipolar orthorhombic (Pbca)": {"r²SCAN+rVV10": -12.0, "r²SCAN": 8.9, "PBEsol": -1.1, "HSE06": 25.7, "methods_agree_on_the_sign": "no among these, but there is no value in LDA"}, "tetragonal (P4₂/nmc)": {"r²SCAN+rVV10": -23.3, "r²SCAN": -8.1, "PBEsol": -15.5, "HSE06": 2.5, "methods_agree_on_the_sign": "no among these, but there is no value in LDA"}}, "lowest_of_these": {"r²SCAN+rVV10": "tetragonal", "r²SCAN": "tetragonal", "PBEsol": "tetragonal", "HSE06": "monoclinic"}, "phases": {"polar orthorhombic (Pca2₁)": {"search": "PET-MAD relaxed 1 start, of which 0 kept this phase, and r²SCAN+rVV10 refined 1.", "not_found": "In r²SCAN+rVV10 it relaxed to a structure nearer to the tetragonal phase. It ended 0.26 Å rms from the pure tetragonal phase, with 0 atoms over 0.7 Å from its sites, and 22% of the way to the polar phase. That end lies at -18.1 meV per formula unit from the monoclinic phase."}, "monoclinic (P2₁/c)": {"search": "PET-MAD relaxed 18 starts, of which 16 kept this phase, and r²SCAN+rVV10 refined 1.", "r²SCAN+rVV10": {"a_b_c_A": [5.032, 5.319, 5.15], "angles_deg": [83.8, 89.1, 86.8], "volume_per_cation_site_A3": 34.2, "by_element": {"Ga": {"coordination": 4.7, "bond_A": 1.948, "bader_charge_e": 2.0}, "Hf": {"coordination": 6.3, "bond_A": 2.109, "bader_charge_e": 2.72}, "Zr": {"coordination": 6.2, "bond_A": 2.117, "bader_charge_e": 2.69}, "O": {"coordination": 3.2, "bond_A": 2.105, "bader_charge_e": -1.35}}, "mean_stress_in_the_plane_GPa": -2.6}, "r²SCAN": {"a_b_c_A": [5.045, 5.347, 5.169], "angles_deg": [83.6, 89.1, 86.8]}, "PBEsol": {"a_b_c_A": [5.029, 5.324, 5.15], "angles_deg": [83.6, 88.9, 86.7]}, "gap_eV": {"r²SCAN+rVV10": 4.32, "r²SCAN": 4.37, "PBEsol": 3.85, "HSE06": 5.49}, "lowest_sites_found": [{"what": "anion vacancy", "bonded_sites": ["Ga", "Hf", "Zr"], "nearest_dopant_A": 2.1}]}, "antipolar orthorhombic (Pbca)": {"search": "PET-MAD relaxed 21 starts, of which 21 kept this phase, and r²SCAN+rVV10 refined 4.", "r²SCAN+rVV10": {"a_b_c_A": [5.188, 5.03, 4.965], "angles_deg": [88.7, 89.4, 88.3], "volume_per_cation_site_A3": 32.37, "by_element": {"Ga": {"coordination": 5.6, "bond_A": 2.012, "bader_charge_e": 2.01}, "Hf": {"coordination": 6.8, "bond_A": 2.119, "bader_charge_e": 2.72}, "Zr": {"coordination": 6.7, "bond_A": 2.128, "bader_charge_e": 2.68}, "O": {"coordination": 3.4, "bond_A": 2.115, "bader_charge_e": -1.35}}, "mean_stress_in_the_plane_GPa": -7.8}, "r²SCAN": {"a_b_c_A": [5.2, 5.046, 4.979], "angles_deg": [88.7, 89.5, 88.3]}, "PBEsol": {"a_b_c_A": [5.182, 5.028, 4.96], "angles_deg": [88.7, 89.3, 88.3]}, "LDA": {"a_b_c_A": [5.139, 4.985, 4.921], "angles_deg": [88.8, 89.2, 88.3]}, "gap_eV": {"r²SCAN+rVV10": 3.89, "r²SCAN": 3.93, "PBEsol": 3.45, "LDA": 3.44, "HSE06": 5.05}, "lowest_sites_found": [{"what": "anion vacancy", "bonded_sites": ["Ga", "Zr", "Zr"], "nearest_dopant_A": 2.1}]}, "tetragonal (P4₂/nmc)": {"search": "PET-MAD relaxed 27 starts, of which 24 kept this phase, and r²SCAN+rVV10 refined 4.", "r²SCAN+rVV10": {"a_b_c_A": [5.176, 5.063, 5.079], "angles_deg": [87.1, 88.3, 88.1], "volume_per_cation_site_A3": 33.2, "by_element": {"Ga": {"coordination": 4.1, "bond_A": 1.89, "bader_charge_e": 2.01}, "Hf": {"coordination": 6.4, "bond_A": 2.118, "bader_charge_e": 2.73}, "Zr": {"coordination": 6.6, "bond_A": 2.143, "bader_charge_e": 2.69}, "O": {"coordination": 3.2, "bond_A": 2.116, "bader_charge_e": -1.35}}, "mean_stress_in_the_plane_GPa": -1.0, "rms_shift_from_the_pure_phase_A": 0.25, "share_of_Hf_and_Zr_with_eight_bonds_of_those_that_vacancies_allow": 0.5}, "r²SCAN": {"a_b_c_A": [5.254, 5.089, 5.104], "angles_deg": [86.9, 87.5, 87.3]}, "PBEsol": {"a_b_c_A": [5.21, 5.075, 5.09], "angles_deg": [86.8, 87.6, 87.5]}, "LDA": {"a_b_c_A": [5.101, 5.017, 5.033], "angles_deg": [87.2, 88.4, 88.3]}, "gap_eV": {"r²SCAN+rVV10": 4.54, "r²SCAN": 4.47, "PBEsol": 3.9, "LDA": 4.03, "HSE06": 5.69}, "lowest_sites_found": [{"what": "anion vacancy", "bonded_sites": ["Ga", "Hf", "Hf", "Hf"], "nearest_dopant_A": 2.4}]}, "best-oriented polar": {"search": "PET-MAD relaxed 6 starts, of which 0 kept this phase, and r²SCAN+rVV10 refined 1.", "not_found": "In r²SCAN+rVV10 it relaxed to a structure nearer to the tetragonal phase. It ended 0.26 Å rms from the pure tetragonal phase, with 0 atoms over 0.7 Å from its sites, and 22% of the way to the polar phase. That end lies at -18.2 meV per formula unit from the monoclinic phase."}, "non-polar orthorhombic (Pbcn)": {"not_found": "It wasn't found without stress, so it wasn't tried as a film."}}, "r²SCAN+rVV10_structure_of_the_polar_start's_end": {"cell_A": [[10.407, 0.284, 0.234], [0.13, 10.136, 0.234], [0.13, 0.284, 10.152]], "fractional_positions": {"Ga": "0.9856 0.9816 0.9973; 0.2644 0.5086 0.2779", "Hf": "0.0038 0.9893 0.4942; 0.9922 0.2228 0.7457; 0.0005 0.4864 0.4940; 0.9966 0.7375 0.2488; 0.2539 0.2701 0.5209; 0.2436 0.7462 0.5119; 0.5012 0.2524 0.2697; 0.4922 0.2470 0.7676; 0.5062 0.5043 0.0166; 0.5061 0.5017 0.5155; 0.4973 0.7504 0.2623; 0.7462 0.9908 0.7603; 0.7554 0.2370 0.0030; 0.7579 0.2352 0.5063; 0.7586 0.7429 0.0054", "Zr": "0.9936 0.2283 0.2367; 0.9960 0.4822 0.9964; 0.9878 0.7318 0.7471; 0.2589 0.0181 0.2743; 0.2573 0.0151 0.7583; 0.2607 0.2701 0.0354; 0.2551 0.5076 0.7764; 0.2539 0.7415 0.0347; 0.4839 0.9969 0.0114; 0.4949 0.9959 0.5131; 0.4888 0.7456 0.7598; 0.7478 0.9927 0.2594; 0.7551 0.4925 0.2569; 0.7502 0.4898 0.7561; 0.7575 0.7386 0.5045", "O": "0.1563 0.1264 0.1369; 0.1006 0.1318 0.3835; 0.1507 0.1285 0.6306; 0.0883 0.0712 0.8691; 0.0961 0.3686 0.1313; 0.1670 0.4027 0.3927; 0.0914 0.3659 0.6311; 0.1551 0.3731 0.8894; 0.1621 0.6247 0.1741; 0.0867 0.6520 0.4167; 0.1494 0.6253 0.6531; 0.1036 0.6406 0.9030; 0.0875 0.8568 0.0939; 0.1542 0.8842 0.3830; 0.0936 0.8730 0.6418; 0.4063 0.1381 0.1438; 0.3525 0.1305 0.3970; 0.3988 0.1251 0.6472; 0.3419 0.1322 0.8933; 0.3485 0.3903 0.1625; 0.4186 0.3647 0.4181; 0.3434 0.3712 0.6587; 0.4096 0.3753 0.9094; 0.4100 0.6447 0.1297; 0.3508 0.6211 0.3850; 0.3965 0.6274 0.6367; 0.3540 0.6235 0.8928; 0.3397 0.8843 0.1423; 0.4019 0.8740 0.3935; 0.3415 0.8747 0.6362; 0.3742 0.8762 0.8914; 0.6611 0.1555 0.1636; 0.6013 0.1404 0.4096; 0.6516 0.1455 0.6588; 0.5904 0.1451 0.9146; 0.5909 0.4064 0.1750; 0.6670 0.3953 0.4196; 0.5868 0.4000 0.6749; 0.6625 0.3979 0.9208; 0.6566 0.6459 0.1507; 0.5999 0.6415 0.4000; 0.6482 0.6401 0.6477; 0.5995 0.6458 0.9006; 0.5826 0.9083 0.1682; 0.6547 0.8909 0.4151; 0.5852 0.8997 0.6708; 0.6490 0.8940 0.9162; 0.9030 0.1013 0.1120; 0.8537 0.1167 0.3728; 0.8992 0.1075 0.6214; 0.8391 0.1250 0.8637; 0.8470 0.3611 0.1285; 0.9117 0.3634 0.3746; 0.8432 0.3568 0.6341; 0.9078 0.3599 0.8763; 0.9076 0.6103 0.1285; 0.8533 0.6173 0.3754; 0.8973 0.6062 0.6292; 0.8513 0.6150 0.8787; 0.8357 0.8519 0.1485; 0.9049 0.8668 0.3847; 0.8397 0.8569 0.6420; 0.9028 0.8666 0.8874"}}, "notes_on_the_results": {"doubts": ["The cell that is listed as the monoclinic phase is strongly distorted, and lies 42% of the way to the tetragonal phase.", "In LDA, the monoclinic phase relaxed to a structure nearer to the tetragonal phase. It ended 0.30 Å rms from the pure tetragonal phase, with 0 atoms over 0.7 Å from its sites, and 25% of the way to the monoclinic phase.", "The cell that is listed as tetragonal is so only on average. It has distorted with the cell's own period, and only 50% of the Hf and Zr that could have eight bonds keep them. An undistorted tetragonal phase would lie higher."]}, "run_times": ["one phase's search with PET-MAD, and its r²SCAN+rVV10 relaxations in our DFT code, 5 runs (95 atoms): 739 to 1,706 s each on 4 vCPUs (AMD EPYC).", "one phase's search with PET-MAD, and its r²SCAN+rVV10 relaxations in our DFT code, 5 runs (95 atoms): 730 to 2,903 s each on 8 vCPUs (AMD EPYC).", "tighter r²SCAN+rVV10 relaxations of the phases in our DFT code, 4 runs (95 atoms): 44 to 141 s each on 8 vCPUs (AMD EPYC, Intel Xeon).", "one phase's r²SCAN+rVV10 relaxations in our DFT code as a clamped film, with starts and steps from PET-MAD, 5 runs (95 atoms): 230 to 1,367 s each on 8 vCPUs (AMD EPYC, Intel Xeon).", "r²SCAN+rVV10 single points in our DFT code, with a search for lower electronic states and Bader charges (95 atoms): 1,665 s on 8 vCPUs (Intel Xeon).", "the phases, bands and saddle relaxed again in r²SCAN, in our DFT code, with steps from PET-MAD (95 atoms): 218 s on 8 vCPUs (AMD EPYC).", "tighter r²SCAN relaxations of the phases in our DFT code (95 atoms): 120 s on 8 vCPUs (AMD EPYC).", "r²SCAN single points in our DFT code, with a search for lower electronic states (95 atoms): 464 s on 8 vCPUs (Intel Xeon).", "the phases, bands and saddle relaxed again in PBEsol, in our DFT code, with steps from PET-MAD (95 atoms): 277 s on 8 vCPUs (Intel Xeon).", "tighter PBEsol relaxations of the phases in our DFT code (95 atoms): 97 s on 8 vCPUs (AMD EPYC).", "PBEsol single points in our DFT code, with a search for lower electronic states (95 atoms): 50 s on 8 vCPUs (AMD EPYC).", "the phases, bands and saddle relaxed again in LDA, in our DFT code, with steps from PET-MAD (95 atoms): 216 s on 8 vCPUs (AMD EPYC).", "tighter LDA relaxations of the phases in our DFT code (95 atoms): 172 s on 8 vCPUs (Intel Xeon).", "LDA single points in our DFT code, with a search for lower electronic states (95 atoms): 52 s on 8 vCPUs (AMD EPYC).", "HSE06 single points in our DFT code, with a search for lower electronic states (95 atoms): 28 s on one H100."]}